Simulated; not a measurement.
{"formula": "LaAg", "space_group": "Pm-3m", "property": "the elastic constants, and the bulk, shear and Young's moduli", "method": {"name": "small strains, starting from the crystal as relaxed in PBEsol", "program": "our DFT code", "run_in": "PBEsol", "as_run": ["Our DFT code strained the relaxed crystal, in PBEsol."], "in_general": "The cell is strained slightly along each independent direction, its atoms are relaxed, and the elastic constants are read from the stresses, in the ground state's own method and magnetic order. The moduli are Hill's means for a dense polycrystal at 0 K. They say how a perfect crystal gives at first, and nothing of when it yields or breaks. Our DFT code, VASP or ABINIT gives the forces and stresses, and our own scripts fit the constants to them. Outside our DFT code they also relax the atoms, and they correct VASP's stress for its cutoff."}, "notes": ["Our DFT code strained the relaxed crystal, in PBEsol."], "caution": "Some of these results are doubtful; see the notes after them.", "values": {"bulk_modulus_in_GPa": 58, "shear_modulus_in_GPa": 15, "Young's_modulus_in_GPa": 41}, "structure": {"cell": {"a": 3.752}, "sites": [["La", "1a", 0, 0, 0], ["Ag", "1b", 0.5, 0.5, 0.5]], "relaxed_in": "PBEsol", "starting_structure": "a calculated one from the Materials Project"}, "notes_on_the_results": {"notes": ["Elastic constants in GPa (atoms relaxed under strains of about 2%): C₁₁ = 68.0, C₁₂ = 53.6, C₄₄ = 23.9.", "A polycrystal, by Hill's mean: bulk modulus 58.4 GPa, shear modulus 14.8 GPa, Young's modulus 40.9 GPa, Poisson's ratio 0.38. The crystal is so anisotropic that the mean is only a rough guide, since Reuss's and Voigt's bounds put the shear modulus between 12.4 and 17.2 GPa."]}, "run_times": {"this_calculation": ["Our DFT code, PBEsol relaxation in a fixed cell for the elastic constants, 2 runs (2 atoms, 22×22×22 k-mesh, 1 step): 5 s each on 16 vCPUs (AMD EPYC)."]}}